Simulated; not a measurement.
{"formula": "SrO", "space_group": "Fm-3m", "property": "relaxed structure and ground state", "method": {"name": "SCAN", "program": "VASP 6.6.1", "in_general": "The crystal is relaxed with density functional theory in VASP, a plane-wave PAW code, using SCAN, a meta-GGA functional, with spin. DFT starts from a learned potential's guess (PET-MAD or PET-OMat) where that lies near the starting structure, and from the starting structure too where the guess goes far. A few collinear magnetic orders are tried wherever a moment survives, and the relaxation keeps the starting symmetry unless such an order lowers it. All this is at 0 K, for perfectly ordered crystals, without zero-point energy, spin–orbit coupling, a Hubbard U or long-range dispersion forces. VASP gives the energies, forces and stresses, and our own optimiser moves the atoms and the cell, with the stress corrected for the finite cutoff."}, "structure": {"cell": {"a": 5.142}, "sites": [["Sr", "4a", 0, 0, 0], ["O", "4b", 0.5, 0.5, 0.5]], "relaxed_in": "SCAN", "starting_structure": "a measured one from the Crystallography Open Database", "before_relaxation": {"space_group": "Fm-3m", "cell": {"a": 5.143}, "sites": [["Sr", "4a", 0, 0, 0], ["O", "4b", 0.5, 0.5, 0.5]]}}, "values": {"volume_Å3_per_atom": 16.99, "density_g_per_cm3": 5.06, "formation_energy_eV_per_atom": -2.992, "band_gap_eV": 3.78, "least_direct_gap_eV": 3.86, "magnetic_order": "none"}, "measured": ["Measured at 298 K: a = 5.161 Å (Verbraeken et al., Journal of Materials Chemistry, 2009; COD 7200689). The relaxed volume is 1.1% smaller.", "The calculation began from the structure of COD 7102430 (Hayward, Chemical Communications, 2004, doi:10.1039/b312792c)."], "notes_on_the_results": {"notes": ["Relaxed SrO: space group Fm-3m, 2 atoms in the primitive cell, 16.99 Å³ per atom, 5.06 g/cm³", "Neighbours: Sr has 6 O at 2.57 Å [SrO₆ octahedron]. O has 6 Sr at 2.57 Å. The shortest Sr–Sr distance is 3.64 Å.", "Formation energy: −2.992 eV per atom, from fcc Sr (space group Fm-3m, ferromagnetic in SCAN, unlike the real metal) and O₂ molecules.", "Magnetism: no moments survive from a start with parallel spins.", "Band gap (SCAN): 3.78 eV, indirect, from Γ to X. The least direct gap is 3.86 eV, at X."]}, "run_times": {"this_calculation": ["VASP, SCAN single point, 2 runs (2 atoms): 17 s (5×5×5 k-mesh, spin-polarised, light settings) and 30 s (8×8×8 k-mesh) on 4 vCPUs (AMD EPYC).", "The learned potential PET-OMat, finite-difference Hessian to precondition DFT's relaxation (2 atoms): 9 s on 4 vCPUs (AMD EPYC).", "VASP, SCAN relaxation (2 atoms, 5×5×5 k-mesh, 3 steps): 48 s on 4 vCPUs (AMD EPYC).", "VASP, SCAN single point with band energies (2 atoms, 7×7×7 k-mesh, bands at 77 k-points): 53 s on 4 vCPUs (AMD EPYC).", "Together these used 10 vCPU-minutes."]}}